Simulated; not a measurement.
{"material": "Cmcm TiSi₂(010) on Pm-3m MgAu(110)", "family": "joints between two conductors", "design": {"substrate": "MgAu", "film": "TiSi2 Cmcm", "fit": 1}, "method": "One abrupt interface between two stoichiometric slabs in vacuum, at 0 K, with the film strained to the substrate. Indices are on the axes of each space group's standard setting. Each crystal was relaxed beforehand in r²SCAN+rVV10 in VASP. The learned potential PET-MAD ranked its faces and endings, and with D3 chose the arrangement, and but for magnetic metals and some other magnets set the film's thinning and inner displacements and each slab's far face, which DFT holds as they are. r²SCAN+rVV10 in our DFT code (PAW, 480 eV, dipole correction) relaxed up to 6 Å on each side of the interface, and the same atoms of each slab alone, for up to three pairs of endings. The values are those of the pair with the highest work of separation less the cost of its two cuts, which is the potential's less what the bare slabs gain in DFT.", "check_against_measurements": {"summary": "The works were compared with published values for 30 pairs. The 6 pairs of solid elements, whose values rest on estimated surface energies, were 0.27 J/m² off (root mean square), but the 24 of a metal on a carbide, nitride or boride, mostly measured as liquid drops and then raised by 28% (the median by which the solid metals' calculated surface energies exceed their liquids' measured surface tensions), were 1.3 J/m² too high on average, and their differences hardly beat predicting none (1.15 against 1.26 J/m²). The work functions of 41 faces, nearly all of elements, were 0.31 eV off, and 0.11 eV too low on average. Works between other compounds, and the distance, are unchecked. About a fifth of the library was added after this comparison: most of its magnets, ordered alloys and semimetals, every crystal of over 24 atoms, and those with Pr, Nd or a noble gas.", "properties": {"work of separation": {"bar": "missed, with an error in a change of 1.18 J/m², against a bar of 0.45 and 1.44 for predicting no change", "least_change_taken_as_resolved": "1.45 J/m²"}, "contact potential": {"bar": "missed, with an error in a change of 0.41 eV, against a bar of 0.30 and 0.82 for predicting no change", "least_change_taken_as_resolved": "0.45 eV"}}}, "warnings": ["Nothing tests how far the two crystals would react in time, or whether this interface could be grown. Other faces, endings or oxygen contents can give very different values."], "substrate": {"formula": "MgAu", "space_group": "Pm-3m", "lattice_lengths_A": [3.253, 3.253, 3.253], "face": "(110)", "cells_in_the_ending": 1, "outer_planes_before_relaxing": "MgAu, MgAu at 2.3 Å", "on_the_relaxed_bare_face": "each element's outermost atom lies at a depth of 0.0 Å for Mg and 0.2 Å for Au", "bare_work_function_eV": 4.18}, "film": {"formula": "TiSi2", "space_group": "Cmcm", "lattice_lengths_A": [3.522, 13.501, 3.563], "face": "(010)", "cells_in_the_ending": 1, "outer_planes_before_relaxing": "Ti, Si at 0.6 Å, Si at 2.2 Å, Ti at 2.8 Å", "on_the_relaxed_bare_face": "each element's outermost atom lies at a depth of 0.0 Å for Si and 0.5 Å for Ti", "note": "The lattice lengths are the unstrained crystal's, and the bare levels the strained film's.", "bare_work_function_eV": 3.9}, "fit": "6 cells of TiSi₂(010) on 5 of MgAu(110), with [201] along [1-1-2], in 74.8 Å² and 122 atoms; the film is strained by +2.4% and −2.9% in the plane and +0.4% along its normal", "values": {"work_of_separation_J_per_m2": 2.13, "shortest_distance_across_A": 2.49, "contact_potential_eV": -0.28}, "standard_errors": {"work_of_separation_J_per_m2": 0.07, "contact_potential_eV": 0.18, "shortest_distance_across_A": 0.03}, "definitions": {"work_of_separation_J_per_m2": "The energy to part the interface into two relaxed slabs, with the film still strained.", "shortest_distance_across_A": "The shortest distance between an atom of the substrate and one of the film.", "contact_potential_eV": "The film's work function less the substrate's, on the bare faces that join.", "standard_errors": "Rough allowances for tied endings, a field in a slab, charge in r²SCAN's bands or a semimetal's gap on the k-mesh. They aren't statistical, and leave out the method's own error."}, "search": ["the learned potential PET-MAD, with D3's dispersion, relaxed 30 placings of 3 pairs of endings, and has a work of separation of 2.50 J/m² for this one", "MgAu ends, before relaxing and in one cell of its face, in MgAu, MgAu at 2.3 Å", "TiSi₂ ends, before relaxing and in one cell of its face, in Ti, Si at 0.6 Å, Si at 2.2 Å, Ti at 2.8 Å"], "other_endings": ["in the same DFT with TiSi₂ ending in Si, Ti at 0.6 Å, Si₂ at 2.6 Å, which ranks 0.03 J/m² behind: contact potential +0.07 eV and work of separation 1.99 J/m², with a bare work function of 4.25 eV for TiSi₂ and Si–Au nearest across (its joined cell's furthest atom, of Au, moved 0.78 Å)", "in the same DFT with TiSi₂ ending in Si₂, Ti at 2.0 Å, Si at 2.6 Å, which ranks 0.18 J/m² behind: contact potential +1.08 eV and work of separation 2.02 J/m², with a bare work function of 5.26 eV for TiSi₂ and Si–Au nearest across (its joined cell's furthest atom, of Au, moved 0.61 Å)", "another pair of endings ties with the first, in this ranking or in the potential's alone, so its values could have come first"], "bonding": "shortest distance across 2.49 Å (Si–Au, the film's atom first); contacts within 1.17 times their covalent radii and 0.7 Å of both atoms' shortest: Si–Au 1.3 per nm² at 2.49 Å, Ti–Au 10.7 per nm² at 2.68–3.35 Å, Ti–Mg 10.7 per nm² at 2.83–3.35 Å, Si–Mg 1.3 per nm² at 2.92 Å", "structure": {"cell_A": [[-6.507, 4.601, 0.0], [-3.253, -9.202, 0.0], [0.0, 0.0, 38.4]], "symbols": "Mg Au Mg Au Mg Au Mg Au Mg Au Mg Au Mg Au Mg Au Mg Au Mg Au Mg Au Mg Au Mg Au Mg Au Mg Au Mg Au Mg Au Mg Au Mg Au Mg Au Mg Au Mg Au Mg Au Mg Au Mg Au Si Si Ti Si Si Ti Si Si Ti Si Si Ti Si Si Ti Si Si Ti Si Si Ti Si Si Ti Si Si Ti Si Si Ti Si Si Ti Si Si Ti Si Si Ti Si Si Ti Si Si Ti Si Si Ti Si Si Ti Si Si Ti Si Si Ti Si Si Ti Si Si Ti Si Si Ti Si Si Ti Si Si Ti", "substrate_atoms": 50, "positions_from_the_learned_potential_A": [[-6.51, -4.6, 7.65], [-4.88, -2.3, 7.82], [-6.51, -2.3, 10.01], [-4.88, -4.6, 10.01], [-6.51, -4.6, 12.3], [-4.88, -2.3, 12.3], [-6.55, -2.28, 14.62], [-4.92, -4.54, 14.55], [-6.52, -4.58, 16.86], [-4.93, -2.24, 16.89], [-6.51, -0.0, 7.65], [-4.88, 2.3, 7.82], [-6.51, 2.3, 10.01], [-4.88, -0.0, 10.01], [-6.51, 0.0, 12.3], [-4.88, 2.3, 12.3], [-6.55, 2.27, 14.66], [-4.88, -0.0, 14.66], [-6.57, 0.0, 17.01], [-4.82, 2.29, 16.83], [-3.25, -4.6, 7.65], [-1.63, -2.3, 7.82], [-3.26, -2.3, 10.01], [-1.63, -4.6, 10.01], [-3.25, -4.6, 12.3], [-1.63, -2.3, 12.3], [-3.22, -2.28, 14.68], [-8.14, -0.01, 14.58], [-3.39, -4.54, 16.78], [-1.6, -2.28, 17.44], [-3.25, -0.0, 7.65], [-4.88, -6.9, 7.82], [-3.26, 2.3, 10.01], [-1.63, -0.0, 10.01], [-3.25, 0.0, 12.3], [-4.88, -6.9, 12.3], [-6.45, -6.92, 14.6], [-1.64, -0.0, 14.56], [-3.18, 0.03, 16.97], [-4.78, -7.04, 16.91], [-0.0, -0.0, 7.65], [-8.13, -2.3, 7.82], [-3.26, -6.9, 10.01], [-8.14, -4.6, 10.01], [0.0, 0.0, 12.3], [-8.13, -2.3, 12.3], [-3.25, -6.91, 14.56], [-8.07, -4.67, 14.53], [-9.64, -4.66, 16.71], [-8.23, -2.15, 16.92], [-2.39, -0.69, 30.75], [-3.19, -2.99, 30.72], [-1.57, -2.22, 28.71], [-4.01, -1.46, 28.18], [-7.26, 0.85, 26.59], [-3.19, -2.99, 25.96], [-1.57, -2.22, 24.02], [-4.01, -1.45, 23.97], [-2.39, -0.69, 22.03], [-3.24, -3.03, 21.36], [-1.57, -2.21, 19.93], [-2.27, -4.53, 19.37], [-4.02, 2.38, 30.75], [-4.82, 0.08, 30.72], [-3.19, 0.84, 28.71], [-5.64, 1.61, 28.18], [-2.38, -0.69, 26.59], [-4.82, 0.08, 25.96], [-3.2, 0.85, 24.01], [-5.63, 1.62, 23.97], [-4.0, 2.4, 22.02], [-4.82, 0.09, 21.41], [-3.26, 0.84, 19.75], [-3.99, -1.49, 19.37], [-7.27, 0.85, 30.75], [-8.07, -1.46, 30.72], [-6.45, -0.69, 28.71], [-2.38, -4.52, 28.18], [-5.63, -2.22, 26.59], [-8.07, -1.45, 25.96], [-6.45, -0.68, 24.01], [-2.39, -4.52, 23.96], [-7.26, 0.86, 22.02], [-8.08, -1.46, 21.34], [-6.39, -0.68, 19.8], [-7.2, -2.95, 19.28], [-4.02, -5.29, 30.75], [-4.82, -7.59, 30.72], [-3.19, -6.82, 28.71], [-5.64, -6.06, 28.18], [-8.89, -3.75, 26.59], [-4.82, -7.59, 25.96], [-3.2, -6.82, 24.01], [-5.64, -6.05, 23.97], [-4.02, -5.3, 22.02], [-4.82, -7.58, 21.32], [-3.18, -6.82, 19.66], [-0.86, 0.09, 19.35], [-5.64, -2.22, 30.75], [-6.45, -4.52, 30.72], [-4.82, -3.76, 28.71], [-7.26, -2.99, 28.18], [-4.01, -5.29, 26.59], [-6.45, -4.52, 25.96], [-4.83, -3.75, 24.01], [-7.26, -2.98, 23.97], [-5.64, -2.23, 22.02], [-6.44, -4.52, 21.25], [-4.77, -3.82, 19.5], [-5.67, -6.09, 19.28], [-8.9, -3.75, 30.75], [-6.45, 3.14, 30.72], [-8.07, -5.29, 28.71], [-0.76, 0.08, 28.18], [-4.01, 2.38, 26.59], [-6.45, 3.15, 25.96], [-8.07, -5.28, 24.01], [-0.75, 0.08, 23.96], [-8.88, -3.74, 22.02], [-6.4, 3.19, 21.35], [-8.12, -5.23, 19.51], [-5.67, 1.65, 19.35]], "relaxed_positions_A": [[-6.51, -4.6, 7.65], [-4.88, -2.3, 7.82], [-6.51, -2.3, 10.01], [-4.88, -4.6, 10.01], [-6.51, -4.6, 12.3], [-4.88, -2.3, 12.3], [-6.53, -2.29, 14.65], [-4.9, -4.54, 14.56], [-6.52, -4.58, 16.87], [-4.86, -2.23, 16.94], [-6.51, 0.0, 7.65], [-4.88, 2.3, 7.82], [-6.51, 2.3, 10.01], [-4.88, -0.0, 10.01], [-6.51, 0.0, 12.3], [-4.88, 2.3, 12.3], [-6.56, 2.27, 14.66], [-4.88, 0.01, 14.62], [-6.57, -0.04, 17.04], [-4.88, 2.27, 16.88], [-3.25, -4.6, 7.65], [-1.63, -2.3, 7.82], [-3.26, -2.3, 10.01], [-1.63, -4.6, 10.01], [-3.25, -4.6, 12.3], [-1.63, -2.3, 12.3], [-3.21, -2.27, 14.68], [-8.13, -0.02, 14.62], [-3.37, -4.55, 16.8], [-1.63, -2.27, 17.46], [-3.25, 0.0, 7.65], [-4.88, -6.9, 7.82], [-3.26, 2.3, 10.01], [-1.63, -0.0, 10.01], [-3.25, 0.0, 12.3], [-4.88, -6.9, 12.3], [-6.47, -6.9, 14.62], [-1.64, 0.01, 14.6], [-3.18, 0.07, 17.02], [-4.8, -6.98, 16.92], [-0.0, 0.0, 7.65], [-8.13, -2.3, 7.82], [-3.26, -6.9, 10.01], [-8.14, -4.6, 10.01], [0.0, 0.0, 12.3], [-8.13, -2.3, 12.3], [-3.25, -6.9, 14.56], [-8.1, -4.66, 14.54], [-9.65, -4.65, 16.75], [-8.23, -2.2, 16.95], [-2.39, -0.69, 30.83], [-3.19, -2.99, 30.8], [-1.57, -2.22, 28.79], [-4.01, -1.46, 28.27], [-7.26, 0.85, 26.68], [-3.19, -2.99, 26.05], [-1.57, -2.22, 24.08], [-4.01, -1.46, 24.04], [-2.39, -0.7, 22.08], [-3.26, -3.02, 21.39], [-1.57, -2.22, 19.95], [-2.31, -4.53, 19.43], [-4.02, 2.38, 30.83], [-4.82, 0.08, 30.8], [-3.19, 0.84, 28.79], [-5.64, 1.61, 28.27], [-2.38, -0.69, 26.68], [-4.82, 0.08, 26.05], [-3.19, 0.85, 24.07], [-5.63, 1.62, 24.04], [-4.0, 2.4, 22.08], [-4.82, 0.09, 21.49], [-3.24, 0.83, 19.86], [-4.01, -1.47, 19.41], [-7.27, 0.85, 30.83], [-8.07, -1.46, 30.8], [-6.45, -0.69, 28.79], [-2.38, -4.52, 28.27], [-5.63, -2.22, 26.68], [-8.07, -1.45, 26.05], [-6.45, -0.69, 24.07], [-2.38, -4.52, 24.03], [-7.26, 0.86, 22.08], [-8.08, -1.47, 21.42], [-6.41, -0.67, 19.88], [-7.21, -2.95, 19.32], [-4.02, -5.29, 30.83], [-4.82, -7.59, 30.8], [-3.19, -6.82, 28.79], [-5.64, -6.06, 28.27], [-8.89, -3.75, 26.68], [-4.82, -7.59, 26.05], [-3.19, -6.82, 24.07], [-5.64, -6.05, 24.03], [-4.02, -5.3, 22.08], [-4.82, -7.58, 21.41], [-3.19, -6.82, 19.74], [-0.84, 0.09, 19.41], [-5.64, -2.22, 30.83], [-6.45, -4.52, 30.8], [-4.82, -3.76, 28.79], [-7.26, -2.99, 28.27], [-4.01, -5.29, 26.68], [-6.45, -4.52, 26.05], [-4.82, -3.75, 24.07], [-7.26, -2.99, 24.03], [-5.64, -2.23, 22.09], [-6.43, -4.52, 21.28], [-4.78, -3.81, 19.49], [-5.66, -6.1, 19.31], [-8.9, -3.76, 30.83], [-6.45, 3.14, 30.8], [-8.07, -5.29, 28.79], [-0.76, 0.08, 28.27], [-4.01, 2.38, 26.68], [-6.45, 3.15, 26.05], [-8.07, -5.29, 24.07], [-0.75, 0.08, 24.03], [-8.87, -3.75, 22.07], [-6.39, 3.18, 21.39], [-8.1, -5.24, 19.55], [-5.65, 1.63, 19.38]], "largest_force_eV_per_A": 0.025}, "run_times": ["structure search with the learned potential PET-MAD and D3 (122 atoms): 133 s on 16 vCPUs (Intel Xeon).", "r²SCAN+rVV10 relaxation of a slab in our DFT code, 7 runs (50 to 122 atoms): 49 to 367 s each on 16 vCPUs (AMD EPYC, Intel Xeon).", "r²SCAN+rVV10 single point of a slab in our DFT code, 7 runs (50 to 122 atoms): 43 to 316 s each on 16 vCPUs (Intel Xeon)."]}